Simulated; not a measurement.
{"formula": "SrMg2Bi2", "space_group": "C2/m", "property": "band gap", "method": {"name": "HSE06, without phonons or spin–orbit coupling, but for the values that name the coupling", "program": "dft", "known_error": "In our tests on 56 compounds of Tl, Pb or Bi, HSE06 without spin–orbit coupling missed the measured gap by 0.5 eV on average, and was usually too wide."}, "notes": ["The change that spin–orbit coupling makes to the gap is from HSE06 made self-consistent with it.", "The gap with the coupling is the one to compare with measurement.", "In our tests on 16 gaps under 4 eV, HSE06 with the coupling was 0.2 eV narrower than measured on average, and it can be 1 eV narrower in an ionic crystal.", "Coordinates of k are in the reciprocal axes of the conventional cell."], "caution": "Some of these results are doubtful; see the notes after them.", "values": {"band_gap_eV": 0.48, "gap_type": "indirect", "valence_top_at": "Γ", "conduction_bottom_at": "zone-boundary point k = (1, 0, 0)", "least_direct_gap_eV": 0.56, "least_direct_gap_at": "Γ", "band_gap_with_spin_orbit_eV": 0.08, "least_direct_gap_with_spin_orbit_eV": 0.19}, "structure": {"cell": {"a": 6.994, "b": 6.152, "c": 7.582, "beta": 105.36}, "sites": [["Sr", "2a", 0, 0, 0], ["Mg", "4h", 0, 0.246, 0.5], ["Bi", "4i", 0.3297, 0, 0.7481]], "relaxed_in": "r²SCAN+rVV10", "starting_structure": "a calculated one from the Alexandria database"}, "ground_state": {"method": "r²SCAN+rVV10", "program": "dft", "energy_above_hull_meV_per_atom": 89, "band_gap_eV": 0.37, "band_gap_with_spin_orbit_eV": 0.0, "magnetic_order": "none"}, "notes_on_the_results": {"notes": ["In so narrow a gap the coupling may have inverted the bands, which this calculation doesn't check.", "The remaining notes are on the crystal's structure and ground state.", "The crystal lies 89 meV per atom above another structure of this formula, one from the Materials Project in space group P-3m1."]}, "run_times": {"this_property": ["HSE06 single point with band energies, 2 runs (5 atoms): 7 s (75 k-points, bands at 2 k-points) and 17 s (108 k-points, bands at 1 k-point) on 16 vCPUs.", "HSE06+SOC single point with band energies, 4 runs (5 atoms, 75 k-points): from 58 s (bands at 1 k-point) to 3.3 min (bands at 5 k-points) on 16 vCPUs, summing to 6.8 min.", "Together these used 1.9 vCPU-hours."]}}